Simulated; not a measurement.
{"title": "A matched pair for the selective deposition of SiO₂: SiH₃(NiPr₂), with BuSH as the inhibitor, on W(110) and on SiO₂", "precursor": "SiH₃(NiPr₂) [(diisopropylamino)silane]", "inhibitor": "BuSH [butanethiol]", "co-reactant": "H₂O [water]", "series": ["Selective deposition: SiH₃(NiPr₂) [(diisopropylamino)silane], after BuSH [butanethiol], on two surfaces. The first is each member in turn, and the second is amorphous SiO₂ with 4.1 OH per nm²", "Selective deposition: each precursor, after BuSH [butanethiol], on two surfaces. The first is bare W(110), and the second is amorphous SiO₂ with 4.1 OH per nm²"], "method": "Plane-wave PAW DFT, on periodic slabs. Learned potentials quenched any glass and proposed the poses and paths, and r²SCAN+rVV10 refined the lowest, so it gives the structures, bond lengths and charges. The other functionals' energies are single points on those structures, with hybrids only where the slab has a gap. A lower pose or path may exist, and only a few sorts of first reaction were searched. On a layer those were up to three sorts at what is left of the surface, and one attack on the inhibitor.", "known_errors": "Such calculations failed our test of whether they predict a measured selectivity. A kinetic rule, which we fixed beforehand, turned their energies into a call of growth on one surface, on the other, or with no selectivity. It was right for 22 of 50 published cases (44%), where always saying “no selectivity” is right for 25. Of the 25 selective cases it got 6 and had 3 backwards, and it called 9 of the other 25 selective. Where all the functionals agreed it was right for 19 of 38. On 24 further cases it got 11, as does that same guess. This tests the slabs, the energies and that rule together, and says nothing of any one energy's accuracy. The simpler comparisons of rates that are given here weren't tested themselves, and neither they nor the methods' agreement should be read as a forecast of whether or where a film grows. Each surface is one small, ideal patch, which is taken to stay as it is. A rate is that of the most reactive site that was found, however scarce, so a face with few such sites can seem as reactive as one with many. Steps, grain boundaries, dirt, later reactions, the precursor's decomposition in the gas and the growth of nuclei are left out, so a ratio of first steps' rates isn't a film's selectivity. This method's transition states missed our check against measurements: r²SCAN+rVV10 put 18 of 19, mostly of small molecules on silicon and metals, lower against the gas than experiments do, and was off by 0.38 eV on average (76% of their mean size, or 3.7 decades in a rate at 250 °C), and rev-vdW-DF2 by 0.30 eV (59%). A second check judged r²SCAN+rVV10's mean errors by pass marks that we fixed beforehand. Its measurements are mostly of small molecules, and its desorptions mostly of weakly bound ones, near 200 K. The 55 free-energy barriers to desorption from metals were 22% off, mostly too high, which passes, but is no better than guessing one value for all (rev-vdW-DF2 was 30% off, mostly too low, and misses). Without Au and Ag r²SCAN+rVV10's error is 32%, which would miss. The 31 on bare oxides and graphite were 18% off, which passes (rev-vdW-DF2 was 29% off, and misses). The 20 prefactors of desorption were 1.5 decades off, mostly too high, which only just passes, but is no better than guessing one value for all. The 16 free-energy barriers to a first reaction on metals were 26% off, mostly too low, which misses (rev-vdW-DF2 was 26% off, mostly too low, and misses). The 14 free-energy barriers to a layer's decomposition on metals were 51% off, mostly too high, which misses, and is no better than guessing one value for all (rev-vdW-DF2 was 50% off, and misses). The worst was four times too high, in a perfect layer that left its fragments no free site, and 3 more layers gave no value. The 10 chances that a precursor reacts at a collision were 4.2 decades off, too high in 8, which misses, and is no better than guessing one value for all (rev-vdW-DF2 was 4.0 decades off, too high in 8, and misses). About half of those references are our estimates from the dose that saturates a face, whereas the calculation is for its best site. The 12 chances that H₂ or CH₄ reacts at a collision with a metal were 1.6 decades off, too high in 12, which passes (rev-vdW-DF2 was 1.0 decades off, too high in 10, and passes). The 43 full layers' densities were 27% off, which misses. On metals the outcome was right for 42 of 43 molecules that react on heating, and 18 of 27 that leave whole, which misses. Another 5 of its slowest cases hadn't ended. No rate was checked for a precursor of Mo, Ru or Hf, on a native oxide, or for any precursor on a layer. The SiO₂ slab isn't in its lowest form. The values here count from the slab as it was prepared, unless they say otherwise.", "definitions": "Energies are electronic ones, in eV, with no zero-point term. A binding energy, a top and a reaction energy count from the surface and the molecule apart, and are negative where they lie lower. A reaction's top is its highest saddle, or what stands in for one, and its products may lie higher still. Its barrier is that top above the whole molecule's bound state, as it's given. No barrier was searched between that state and the gas or a path's start, so the desorption barrier is taken as the binding's size. A reaction's values are those of the site where its path was followed, and its product may lie lower at another. A table of the fastest reaction's rates takes each method's own fastest at each temperature. But on a layer each reaction's way in from the gas was followed too, and gives the top where it's the harder step. A layer's loss counts from the intact layer, with any co-reactant apart. It's that of one of the better-held molecules, so a weaker one may go sooner, and the last ones later. A method that has no value for it is given r²SCAN+rVV10's in the fates. Those and the uptakes are a freshly dosed layer's, before any co-reactant. A star marks what is bound to the surface, and ·H a molecule or ligand that has taken up a hydrogen.", "rates": {"about": "Rates are by transition-state theory, from each named method's energies on r²SCAN+rVV10's structures, with a value for each temperature. The spread is the range of the methods' logarithms. rev-vdW-DF2 and optB88-vdW are close kin, so their agreement shows little. Gases are ideal, with their translation, rigid rotation, symmetry number and spin. Calculated vibrations are r²SCAN+rVV10's harmonic ones, of the whole molecule and of the surface's light atoms that it engages. A small imaginary one counts as real, and any under 50 cm⁻¹ is raised to that. Vibrations from the clean face are r²SCAN+rVV10's harmonic ones for the same sort of state without the inhibitor, so they leave out any entropy that crowding takes. Estimated vibrations come from a rule of ours, which turns a gas's rigid motions into soft vibrations and is fitted to calculated ones, so their prefactors are only typical ones. On 919 calculated states, most of them outside that fit, it misses the free energy's thermal part by 12% on average (about 13-fold in a rate at 280 °C), and by far more with bulky ligands, so it's shifted to match a like calculated state where there is one. Every site is taken to cover 0.2 nm², to match the calculated one, to ignore its neighbours and to trap each molecule that strikes it while it's empty. Desorption follows from that by detailed balance. “At once” marks a constant over kT/h, about 10¹³ s⁻¹, where this theory fails and no spread is given. A reaction's rate is how fast an unreacted site is converted for good, if that were its only reaction. A product can fall back until its by-product leaves, or until a further step uses it up, which is assumed to take a second. Only the time that a site spends unreacted is counted, so a rate can exceed that step's. A reaction with no barrier, whose product lies below the bound molecule, is taken straight from the gas, with no wait as that molecule, so its rate is an upper limit. A layer's group that leaves as a molecule counts as lost only once it's in the gas. An H atom that splits off an arriving molecule on a metal is assumed not to return. The rate includes the wait for a molecule, so it can't exceed the collisions, and methods that all reach that limit may still differ on the barrier. Tunnelling, other conformers and a weakly bound molecule's free gliding are left out, so the spread isn't the whole error. These are single steps on an ideal face, and not rates of growth.", "celsius": [150, 250, 350], "pressures_Pa": {"precursor": 10, "inhibitor": 100, "co-reactant": 100}}, "surfaces": {"W(110)": {"is": "bare W(110)", "work_function_eV": {"r²SCAN+rVV10": 4.99}}, "SiO₂": {"is": "amorphous SiO₂ with 4.1 OH per nm²", "note": "This is one patch of 1.5 nm² of one glass, whose sites differ from each other and from other patches'. It has strained small rings, and hollows about 5 Å deep.", "its_form_here": "These are the values of another form of the surface, 0.02 eV below the prepared one in r²SCAN+rVV10, to which it relaxed once a molecule was taken off.", "slab's_band_edges_from_the_vacuum_eV": {"r²SCAN+rVV10": {"highest_filled": -7.93, "lowest_empty": -1.73}, "HSE06-D3(BJ)": {"highest_filled": -8.87, "lowest_empty": -1.54}}}}, "precursor_on_the_clean_surfaces": {"W(110)": {"cell": "1.13 nm², 64 atoms before the gas, 3×3 k-points and 510 eV", "whole_molecule": {"held_by": "3 bonds between its Si and the face's W and 3 bonds between its H and the face's W", "shortest_distances_Å": {"its Si to the face's W": 2.49, "its H to the face's W": 1.8}, "its_most_stretched_bond": "Si–H, by 18%", "bader_charge_of_the_bound_molecule_e": -0.64, "binding_energy_eV": {"r²SCAN+rVV10": -3.71, "rev-vdW-DF2": -3.17, "optB88-vdW": -3.0, "spread": "0.71 eV (19%)"}, "vibrations": "calculated", "desorption": {"log10_prefactor_per_second_at_250_C": 19.0, "log10_rate_constant_per_second": {"r²SCAN+rVV10": [-24.8, -16.4, -10.8], "rev-vdW-DF2": [-18.4, -11.2, -6.4], "optB88-vdW": [-16.5, -9.7, -5.1], "spread": [8.3, 6.7, 5.7]}}}, "fastest_reaction_by_r²SCAN+rVV10_at_250_C": {"equation": "SiH₃(NiPr₂) → SiH₂(NiPr₂)* + H*", "doubts": ["Some of these results are doubtful; see the notes after them."], "sort": "scission of its Si–H bond", "bader_charge_of_the_gas's_atoms_at_its_end_e": -0.89, "vibrations": "calculated", "notes_on_the_results": {"doubts": ["No barrier was found on the path to its product, so its rate is an upper limit."]}}, "other_reactions": [{"equation": "SiH₃(NiPr₂) → SiH₃* + NiPr₂*", "doubts": ["Some of these results are doubtful; see the notes after them."], "notes_on_the_results": {"doubts": ["At 250 °C its product mostly falls back.", "Its reaction energy is that of a lower form of the product, to which no way was calculated."]}}]}, "SiO₂": {"whole_molecule": {"held_by": "1 hydrogen bond between its N and the face's H", "shortest_distances_Å": {"its N to the face's H": 1.6}, "bader_charge_of_the_bound_molecule_e": 0.12, "binding_energy_eV": {"r²SCAN+rVV10": -1.1, "rev-vdW-DF2": -1.06, "optB88-vdW": -1.37, "HSE06-D3(BJ)": -1.13, "ωB97M-V": -1.09, "spread": "0.31 eV (28%)"}, "vibrations": "calculated", "desorption": {"log10_prefactor_per_second_at_250_C": 19.4, "log10_rate_constant_per_second": {"r²SCAN+rVV10": [7.3, 9.7, 11.2], "rev-vdW-DF2": [7.8, 10.0, 11.5], "optB88-vdW": [4.0, 7.0, 9.0], "HSE06-D3(BJ)": [6.9, 9.3, 10.9], "ωB97M-V": [7.4, 9.7, 11.3], "spread": [3.8, 3.0, 2.5]}}}, "fastest_reaction_by_r²SCAN+rVV10_at_250_C": {"equation": "O–H* + SiH₃(NiPr₂) → O–SiH₃* + HNiPr₂", "sort": "exchange of its NiPr₂ with the face's O–H", "lengths_at_its_top_Å": {"O–H, parting": 2.19, "H–N, forming": 1.02, "Si–O, forming": 1.8}, "reaction_energy_with_the_by_product_in_the_gas_eV": {"r²SCAN+rVV10": -0.7, "rev-vdW-DF2": -0.66, "optB88-vdW": -0.7, "HSE06-D3(BJ)": -0.69, "ωB97M-V": -0.69, "spread": "0.04 eV (6%)"}, "desorption_barrier_of_the_by_product_eV": {"r²SCAN+rVV10": 0.43, "rev-vdW-DF2": 0.38, "optB88-vdW": 0.67, "HSE06-D3(BJ)": 0.51, "ωB97M-V": 0.5, "spread": "0.29 eV (67%)"}, "vibrations": "calculated", "log10_prefactor_per_second_at_250_C": 12.5}, "other_reactions": [{"equation": "O–H* + SiH₃(NiPr₂) → O–SiH₂(NiPr₂)* + H₂", "r²SCAN+rVV10": {"reaction_energy_with_the_by_product_in_the_gas_eV": -1.54, "the_same_with_the_product_settled_to_a_lower_form_which_the_rates_do_not_use_eV": -1.64}}]}}, "inhibitor_on_the_clean_surfaces": {"W(110)": {"cell": "1.13 nm², 64 atoms before the gas, 3×3 k-points and 510 eV", "whole_molecule": {"held_by": "2 bonds between its S and the face's W", "shortest_distances_Å": {"its S to the face's W": 2.42}, "bader_charge_of_the_bound_molecule_e": -0.22, "binding_energy_eV": {"r²SCAN+rVV10": -2.16, "rev-vdW-DF2": -1.87, "optB88-vdW": -1.83, "spread": "0.33 eV (15%)"}, "vibrations": "calculated", "desorption": {"log10_prefactor_per_second_at_250_C": 18.3, "log10_rate_constant_per_second": {"r²SCAN+rVV10": [-6.5, -1.8, 1.4], "rev-vdW-DF2": [-3.0, 1.1, 3.8], "optB88-vdW": [-2.5, 1.5, 4.2], "spread": [4.0, 3.3, 2.8]}}}, "fastest_reaction_by_r²SCAN+rVV10_at_250_C": {"equation": "BuSH → SBu* + H*, by S–H scission", "doubts": ["Some of these results are doubtful; see the notes after them."], "sort": "scission of its S–H bond", "bader_charge_of_the_gas's_atoms_at_its_end_e": -1.09, "vibrations": "calculated", "notes_on_the_results": {"doubts": ["No barrier was found on the path to its product, so its rate is an upper limit."]}}, "other_reactions": [{"equation": "BuSH → C₄H₉* + S* + H*, in which further bonds part too", "doubts": ["Some of these results are doubtful; see the notes after them."], "notes_on_the_results": {"doubts": ["Bonds other than its own changed too, and the energies include that.", "A path with a saddle 0.62 eV lower was passed over, for its poorer product or its other stages.", "Its reaction energy is that of a lower form of the product, to which no way was calculated."]}}]}, "SiO₂": {"whole_molecule": {"held_by": "2 hydrogen bonds between its S and the face's H", "shortest_distances_Å": {"its S to the face's H": 2.17}, "bader_charge_of_the_bound_molecule_e": 0.09, "binding_energy_eV": {"r²SCAN+rVV10": -0.94, "rev-vdW-DF2": -0.9, "optB88-vdW": -1.14, "HSE06-D3(BJ)": -1.03, "ωB97M-V": -0.94, "spread": "0.24 eV (26%)"}, "vibrations": "calculated", "desorption": {"log10_prefactor_per_second_at_250_C": 17.4, "log10_rate_constant_per_second": {"r²SCAN+rVV10": [7.6, 9.5, 10.8], "rev-vdW-DF2": [8.1, 9.9, 11.1], "optB88-vdW": [5.2, 7.5, 9.1], "HSE06-D3(BJ)": [6.5, 8.6, 10.0], "ωB97M-V": [7.6, 9.5, 10.8], "spread": [2.9, 2.4, 2.0]}}}, "fastest_reaction_by_r²SCAN+rVV10_at_250_C": {"equation": "OH* + BuSH → SBu* + H₂O", "sort": "condensation of its S–H with the face's O–H group", "lengths_at_its_top_Å": {"S–H, parting": 1.68, "Si–O, parting": 1.74, "H–O, forming": 1.16, "Si–S, forming": 2.47}, "desorption_barrier_of_the_by_product_eV": {"r²SCAN+rVV10": 0.2, "rev-vdW-DF2": 0.06, "optB88-vdW": 0.13, "HSE06-D3(BJ)": 0.06, "ωB97M-V": 0.17, "spread": "0.14 eV (70%)"}, "vibrations": "calculated", "log10_prefactor_per_second_at_250_C": 11.9}, "other_reactions": [{"equation": "BuSH → SBu* + H*, by S–H scission, opening one of the face's Si–O bonds", "notes_on_the_results": {"doubts": ["At 250 °C its product mostly falls back.", "A path with a saddle 0.12 eV lower was passed over, for its poorer product or its other stages."]}}]}}, "inhibitor_layers": {"W(110)": {"form": "a layer of C₄H₉S from BuSH, held by S–W bonds (BuSH → C₄H₉S* + ½ H₂)", "molecules_in_the_cell": 9, "molecules_per_nm2": 6.1, "height_Å": 8.1, "bonds_to_the_face": {"S–W": {"for_each_molecule": 2.9, "mean_Å": 2.48}}, "share_of_the_face_hidden_from_above": 0.99, "widest_opening_from_above_Å": 0.4, "widest_opening_with_one_missing_Å": 3.0, "energy_of_adding_the_first_eV": {"r²SCAN+rVV10": -2.84, "rev-vdW-DF2": -2.58, "optB88-vdW": -2.56, "spread": "0.28 eV (10%)"}, "loss_by_heat": {"equation": "C₄H₉S* → C₄H₉* + S*", "doubts": ["Some of these results are doubtful; see the notes after them."], "vibrations": "calculated and estimated", "notes_on_the_results": {"doubts": ["By r²SCAN+rVV10 at 250 °C its product mostly falls back, so its rate of crossing is an upper limit on its decomposing by this path.", "In C₄H₉S* → C₄H₉* + S* nothing was followed to the gas. Its products were reached by no joined path, and may still lie far above their lowest places. So the molecule may decompose nearly as fast as it crosses that top.", "Its reaction energy is that of a lower form of the product, to which no way was calculated.", "The layer is crowded, in that its weakest molecule gains 0.6 eV less than a lone one in r²SCAN+rVV10. Any one molecule's loss can relieve that, so a fast loss may only thin the layer."]}}, "loss_by_H₂O": {"equation": "C₄H₉S* + H₂O → BuSH + OH*", "doubts": ["Some of these results are doubtful; see the notes after them."], "note": "In r²SCAN+rVV10 its top is crossed far faster than this, and the rate is set by the escape of what leaves.", "vibrations": "calculated", "notes_on_the_results": {"doubts": ["This is of H₂O's binding. The face has rearranged under the bound molecule, in that 1 of its W–S bonds parted. The binding includes that, and no barrier to it was searched for.", "The layer is crowded, in that its weakest molecule gains 0.6 eV less than a lone one in r²SCAN+rVV10. Any one molecule's loss can relieve that, so a fast loss may only thin the layer."]}}}, "SiO₂": {"form": "a layer of C₄H₉S from BuSH, held by S–Si bonds, in place of some of the face's OH (BuSH + OH* → C₄H₉S* + H₂O)", "molecules_in_the_cell": 5, "molecules_per_nm2": 3.4, "height_Å": 3.5, "bonds_to_the_face": {"S–Si": {"for_each_molecule": 1.0, "mean_Å": 2.11}}, "share_of_the_face_hidden_from_above": 0.94, "widest_opening_from_above_Å": 1.6, "widest_opening_with_one_missing_Å": 2.4, "face's_protons_left_in_the_cell": {"O–H": 1}, "energy_of_adding_the_first_eV": {"r²SCAN+rVV10": 0.24, "rev-vdW-DF2": 0.19, "optB88-vdW": 0.06, "HSE06-D3(BJ)": 0.06, "ωB97M-V": 0.2, "spread": "0.18 eV (75%)"}, "notes_on_the_results": {"doubts": ["By r²SCAN+rVV10 this form wouldn't be taken up in 100 s at 100 Pa and then stay for a second, between 100 and 300 °C, so the layer may not form.", "At 200 °C, with the inhibitor at 100 Pa and what it gives off at 0.1 Pa, this layer's free energy is about 1.7 eV a cell above that of the clean face, by r²SCAN+rVV10 and a lone molecule's thermal terms. So it would fill only with more of the inhibitor, or less of that gas."]}}}, "precursor_on_a_full_layer": {"W(110)": {"note": "These take the layer as given, though r²SCAN+rVV10 doesn't show it to stay at 150 or 250 or 350 °C.", "cell": "1.48 nm², with 210 atoms in the slab and its layer, 2×2 k-points and a cutoff of 510 eV", "whole_molecule": {"held_by": "no bond or hydrogen bond, going by distances", "shortest_distances_Å": {"its Si to an inhibitor's H": 2.95}, "height_of_its_Si_above_the_undisturbed_layer's_highest_heavy_atom_Å": 3.2, "bader_charge_of_the_bound_molecule_e": 0.01, "binding_energy_eV": {"r²SCAN+rVV10": -0.37, "rev-vdW-DF2": -0.35, "optB88-vdW": -0.53, "spread": "0.18 eV (49%)"}, "vibrations": "estimated", "desorption": {"log10_rate_constant_per_second": {"r²SCAN+rVV10": ["at once", "at once", "at once"], "rev-vdW-DF2": ["at once", "at once", "at once"], "optB88-vdW": [12.7, "at once", "at once"]}}}}, "SiO₂": "It wasn't calculated, since this layer isn't shown to stay at any of these temperatures, by any of the methods."}, "precursor_on_a_layer_with_one_molecule_missing": {"W(110)": {"note": "These take the layer as given, though r²SCAN+rVV10 doesn't show it to stay at 150 or 250 or 350 °C.", "cell": "1.48 nm², with 196 atoms in the slab and its layer, 2×2 k-points and a cutoff of 510 eV", "whole_molecule": {"held_by": "no bond or hydrogen bond, going by distances", "shortest_distances_Å": {"its Si to an inhibitor's H": 2.67}, "height_of_its_Si_above_the_undisturbed_layer's_highest_heavy_atom_Å": 1.0, "bader_charge_of_the_bound_molecule_e": 0.01, "binding_energy_eV": {"r²SCAN+rVV10": -0.49, "rev-vdW-DF2": -0.46, "optB88-vdW": -0.69, "spread": "0.23 eV (47%)"}, "vibrations": "estimated", "desorption": {"log10_rate_constant_per_second": {"r²SCAN+rVV10": ["at once", "at once", "at once"], "rev-vdW-DF2": ["at once", "at once", "at once"], "optB88-vdW": [10.8, 12.1, 13.0]}}}, "notes_on_the_results": {"doubts": ["The search met a form of the layer that lies 0.20 eV below the one that it was given, and its energies count from that."]}}, "SiO₂": "It wasn't calculated, since this layer isn't shown to stay at any of these temperatures, by any of the methods."}, "comparison": {"about": "These are calculated steps on ideal slabs, and no forecast of whether or where a film grows, even where the methods agree. A rule that we built on such steps called 22 of 50 published cases of selective deposition rightly (44%), where always saying “no selectivity” gets 25. What follows comes from the same states as the rates above. The precursor's uptake is how often an empty site gains it for at least a second. Where the bound molecule stays that long, every collision is assumed to count, less any that a calculated saddle before that state turns back. Otherwise it's the collisions times the chance of its likeliest reaction that leaves its central atom there. It has a range where a product can fall back or carry that atom off, or where the whole molecule, if it ignored its neighbours, would fill most sites but leaves within a second, as the further step that uses that state up takes a second or no time. Where r²SCAN+rVV10 has a by-product leave within that second, its calculated exit is the further step, and gives no range. By our own criterion the inhibitor stays where a lone molecule takes the layer's form within 100 s at 100 Pa, and then can't return to the gas within a second. A form that loses an H to a metal, or an acidic one to a bare metallic nitride's N or a metal's adsorbed O (whose hop to the metal is assumed), stays instead unless it's over 0.2 eV uphill in free energy, with that H adsorbed or gone as H₂ at 0.1 Pa, and always where we lack the H's energy. The layer is then taken to be complete, unless heat removes one of its molecules, or takes one over the top of a scission on a metal (other than a β hydrogen's), within a second, which may only thin it, and the precursor then has no rate. Nor has it where a form that wouldn't last crosses such a top, or loses one of two fragments other than H, sooner than it returns to the gas. Otherwise, where no form stays the surface is taken to be clean, though a few molecules may still break there, and where only another form does, whose layer wasn't calculated, the precursor has no rate. A layer is full by our own cut-off on what a further molecule gains, and a missing molecule's site is as it was before the inhibitor came. Further bonds, cross-links and reactions of a molecule's leftover ligands are left out, and only a few sorts of loss were searched. A form that has given off a by-product is assumed not to return, though on a hydroxylated oxide it might, by taking a neighbouring OH's proton.", "the_inhibitor's_fate": {"W(110)": {"r²SCAN+rVV10": ["thins or decomposes", "thins or decomposes", "thins or decomposes"], "rev-vdW-DF2": ["thins or decomposes", "thins or decomposes", "thins or decomposes"], "optB88-vdW": ["thins or decomposes", "thins or decomposes", "thins or decomposes"]}, "SiO₂": {"r²SCAN+rVV10": ["reacts too slowly to stay", "reacts too slowly to stay", "reacts too slowly to stay"], "rev-vdW-DF2": ["reacts too slowly to stay", "reacts too slowly to stay", "reacts too slowly to stay"], "optB88-vdW": ["reacts too slowly to stay", "reacts too slowly to stay", "reacts too slowly to stay"], "HSE06-D3(BJ)": ["reacts too slowly to stay", "reacts too slowly to stay", "reacts too slowly to stay"], "ωB97M-V": ["reacts too slowly to stay", "reacts too slowly to stay", "reacts too slowly to stay"]}}, "log10_of_the_precursor's_uptake_on_W(110)_over_that_on_SiO₂": {"without the inhibitor": {"r²SCAN+rVV10": [0.0, 0.4, 1.2], "rev-vdW-DF2": [0.1, 1.0, 1.9], "optB88-vdW": [0.0, 0.0, 0.1], "spread": [0.1, 1.0, 1.8]}}, "at_250_C": {"without the inhibitor": "By r²SCAN+rVV10, on W(110) the precursor binds by 3.7 eV and stays, and is assumed to be taken up at every collision, which is an upper limit, as any barrier on its way in is left out. On SiO₂ the precursor is taken up by reacting (O–H* + SiH₃(NiPr₂) → O–SiH₃* + HNiPr₂), at about 10^4 s⁻¹. Its calculated uptake is within tenfold on the two by r²SCAN+rVV10 and optB88-vdW, but at least tenfold faster on W(110) by rev-vdW-DF2. It's over 1 s⁻¹ on both by all 3 methods."}}, "run_times": {"about": "Measured hours of all the calculations that this pair draws on, most of which other records share. A card is a GPU.", "programs": ["dft", "dft", "PET-MAD-S 1.6.0", "simple-dftd3 1.7"], "r²SCAN+rVV10": {"core_hours": 1503.17}, "rev-vdW-DF2": {"core_hours": 261.69}, "optB88-vdW": {"core_hours": 252.46}, "HSE06-D3(BJ)": {"core_hours": 17.93, "card_hours": 0.09}, "ωB97M-V": {"core_hours": 60.73, "card_hours": 0.15}, "searches, and other runs": {"core_hours": 632.49, "card_hours": 0.23}}}